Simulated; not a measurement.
{"formula": "BeP2", "space_group": "C2/c", "property": "core-level shift in X-ray photoemission", "of": {"line": "Be 1s", "reference": "beryllium, in space group 194"}, "method": {"name": "r²SCAN without spin–orbit coupling, with a core electron taken out of one atom in a supercell of 48 atoms, and the valence electrons relaxed (ΔSCF). Our own script subtracts the reference crystal's result", "program": "VASP 6.6.1, with our DFT code and pydefect 0.10.1 for a charged supercell's images", "known_error": "In our tests on 31 lines of mostly covalent crystals with a gap and no oxygen or halogen, it missed the measured shifts by 0.3 eV on average, usually too high, and by about 0.9 in diamond, AlN and ZnS, while in ionic oxides most shifts were about 1 eV too high."}, "notes": ["The hole leaves the supercell charged. The screening part includes a correction of +0.25 eV for its periodic images, with the electrons' permittivity of 8.9 to 9.1 that our DFT code gives in r²SCAN.", "Counted from the valence band's top, as the known error's measurements of such crystals are too, a shift tells as much of that top as of the atom's charge. Counted from the Fermi level, as most spectra are, the line would lie higher by up to that top's real distance from the conduction band. The top is r²SCAN's, whose error differs between kinds of state, so a small shift between two crystals with unlike tops may be the functional's.", "The sites of Be are numbered as the structure lists them, and a value without a site is the mean over its atoms.", "A positive shift is a higher binding energy than the reference's. The initial-state part is from the level's depth in the ground state, and the screening part is positive where the hole is screened less well than in the reference. Satellites, vibrations and surfaces are left out.", "The level's depth is from the crystal's own cell, and the screening part from two runs of the supercell with the same settings, with the hole and without. There the hole's atom is a species of its own, and the others may have softer PAW files.", "The reference was calculated at its measured structure."], "structure": {"cell": {"a": 10.041, "b": 10.04, "c": 7.923, "beta": 108.42}, "sites": [["Be", "8f", 0.0835, 0.1864, 0.0765], ["Be", "8f", 0.1703, 0.4394, 0.4269], ["P", "4e", 0, 0.067, 0.25], ["P", "4e", 0, 0.5578, 0.25], ["P", "8f", 0.0807, 0.312, 0.5796], ["P", "8f", 0.1659, 0.064, 0.9158], ["P", "8f", 0.2462, 0.3122, 0.2531]], "relaxed_in": "r²SCAN", "starting_structure": "a calculated one from the Materials Project"}, "values": {"binding_energy_from_the_valence_band_top_eV": 111.08, "binding_energy_shift_eV": -0.72, "initial_state_part_eV": -0.93, "screening_part_eV": 0.21, "binding_energy_from_the_valence_band_top_by_site_eV": {"Be1": 111.02, "Be2": 111.14}, "binding_energy_shift_by_site_eV": {"Be1": -0.78, "Be2": -0.66}, "initial_state_part_by_site_eV": {"Be1": -0.99, "Be2": -0.87}, "screening_part_by_site_eV": {"Be1": 0.21, "Be2": 0.21}, "counted_from": "the valence band's top", "reference_counted_from": "the Fermi level"}, "ground_state": {"method": "r²SCAN", "program": "our DFT code", "energy_above_hull_meV_per_atom": 0, "magnetic_order": "none"}, "notes_on_the_results": {"notes": ["The remaining notes are on the crystal's structure and ground state.", "At its size, the gap in r²SCAN is typically 20 to 40% too narrow, by our tests, and can be under half the real one."]}, "run_times": {"this_property": ["Our DFT code, r²SCAN DFPT permittivity and Born charges with their ground state (24 atoms, 100 k-points, 100-point k-mesh for the density and further k-points of its own for the field's response): 1.8 min on 16 vCPUs (AMD EPYC).", "pydefect, image-charge correction: 2 s on 4 vCPUs (AMD EPYC).", "Its runs, timed or not, include those on its reference."]}}